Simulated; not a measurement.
{"formula": "Rb2DyErSe4", "space_group": "P2/m", "property": "band gap", "method": {"name": "HSE06, without phonons or spin–orbit coupling", "program": "our DFT code", "known_error": "In our tests on six semiconductors with 4f electrons in the core, HSE06's gap was narrower than the measured one, mostly an edge of absorption, by 0.35 eV on average and by up to 0.6."}, "notes": ["Real 4f levels can lie within the gap, and absorb light below it.", "Coordinates of k are in the reciprocal axes of the conventional cell.", "The remaining notes are on the crystal's structure and ground state.", "Dy and Er are calculated as trivalent, with their 4f electrons held in the core, so those moments and levels are left out. Their PAW files are pslibrary's, regenerated with an added f projector that was set by agreement with VASP."], "values": {"band_gap_eV": 2.71, "gap_type": "direct", "valence_top_at": "Γ", "conduction_bottom_at": "Γ", "least_direct_gap_eV": 2.71}, "structure": {"cell": {"a": 7.222, "b": 4.17, "c": 8.25, "beta": 106.97}, "sites": [["Rb", "1a", 0, 0, 0], ["Rb", "1e", 0.5, 0.5, 0], ["Dy", "1f", 0, 0.5, 0.5], ["Er", "1g", 0.5, 0, 0.5], ["Se", "2m", 0.2342, 0, 0.6968], ["Se", "2n", 0.2699, 0.5, 0.304]], "relaxed_in": "r²SCAN+rVV10", "starting_structure": "a calculated one from the Alexandria database"}, "ground_state": {"method": "r²SCAN+rVV10", "program": "our DFT code", "energy_above_hull_meV_per_atom": 0, "band_gap_eV": 2.24, "magnetic_order_without_4f_moments": "none"}, "notes_on_the_results": {"notes": ["The conduction bands are as low at the zone-boundary point k = (0.5, 0.5, −0.5), to within 0.01 eV."]}, "run_times": {"this_property": ["Our DFT code, HSE06 single point with band energies (8 atoms, 48 k-points, bands at 4 k-points): 2.8 min on 16 vCPUs (Intel Xeon)."]}}